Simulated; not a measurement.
{"kind": "a ferroelectric domain wall in a random alloy", "material": "Li₀.₉₀₉Na₀.₀₉₁NbO₃", "phase": "the lithium niobate structure (R3c, on hexagonal axes), whose non-polar parent is R-3c", "condition": "on its own relaxed lattice", "wall": "180° wall on (11-20), the Y wall", "method": "Plane-wave PAW DFT at 0 K, with no applied field and no zero-point energy, in the DFT code, whose builds are named with the runs below. The main method is r²SCAN+rVV10, on whose forces the structures were relaxed. The periodic cell has 220 sites and two walls, and is 28 Å long. It holds one random arrangement (number 1), with the guests spread evenly over the planes, and its lattice is the single domain's, relaxed in the host's shape. The wall's energy is the mean of four walls, from two cells in which the domains have changed places, so that the alloy's local preference for either domain cancels. One wall was then put at four places, 2.6 Å apart, which climbing elastic bands join. The learned potential PET-MAD proposed starts and steps. It relaxed 6 shaken copies of each single domain, 11 of each place of the wall and several starting paths for each band, and DFT tried the lowest. A copy of a single domain in which a row had reversed wasn't counted, though in a rich alloy one can be lower. The values in r²SCAN, PBEsol, LDA and HSE06 are single points on the main method's structures, stretched as each one's lattice of the pure host is, which tend to agree better than separate relaxations would. In a rich alloy the pure host's stretch leaves the other methods under stress. The DFT code's energies are on a shifted 2×2×1 k-mesh, at a cutoff of 540 eV (510 in HSE06). Its search for lower electronic states was on for each of those points, which were closed shells, without spin.", "numerical_checks": "One arrangement in a small cell is only a sample. Along one series of AlScN the wall's energy strayed from a smooth trend by up to about 20%. Barriers hold only for the cell that is named, since in AlN eight lone defects' effects on one changed by 100% of their mean size, on average, in a cell of twice the area.", "series": ["The 180° wall on (11-20), the Y wall, in LiNbO₃ alloyed with Na, in arrangement 1, changing the share of its Li that is replaced", "The 180° wall on (11-20), the Y wall, in LiNbO₃ with about 8% of its Li replaced, in arrangement 1, changing the guests"], "lab_check": "No measured barrier or binding energy was found, nor any directly measured wall energy, so those are unchecked. The main method met all three marks on walls' structure, which were set beforehand. Across LiNbO₃'s Y wall Nb's shift changes by 55.5 pm, against an imaged 55 (1% more), and goes from −90% to +90% in 4.8 Å, against 2.6 to 5.2 (arXiv:1807.06525). The Y wall is 11% lower than the X wall, and is the one that real domains favour (as quoted in arXiv:1611.02059).", "wall_energy_mJ_per_m2": {"r²SCAN+rVV10": 169, "r²SCAN": 170, "PBEsol": 137, "LDA": 118, "HSE06": 172}, "mean_barrier_of_the_three_steps_in_both_directions_mJ_per_m2": {"r²SCAN+rVV10": 30, "r²SCAN": 29, "PBEsol": 24, "LDA": 26, "HSE06": 27}, "agreement": "The methods agree on the sign of the wall's energy, and span 31% of the largest value. The methods agree on the sign of the mean barrier to one step of the wall, and span 20% of the largest value.", "frame": "The wall lies in the xy plane, with the domain A above it and B below, and a step moves it upwards, so that B grows. From the non-polar parent, A's cations are shifted against its anions towards +x, and B's towards −x, and at a 90° wall both towards +z as well. A row is a line of atoms along x.", "steps": [{"band": 1, "cations_in_the_rows_that_reverse": {"Li": 3, "Nb": 4, "Na": 1}, "barrier_upwards_and_downwards_eV": {"r²SCAN+rVV10": [0.182, 0.171], "r²SCAN": [0.18, 0.162], "PBEsol": [0.138, 0.135], "LDA": [0.145, 0.154], "HSE06": [0.169, 0.147]}}, {"band": 2, "cations_in_the_rows_that_reverse": {"Li": 3, "Na": 1, "Nb": 4}, "barrier_upwards_and_downwards_eV": {"r²SCAN+rVV10": [0.157, 0.138], "r²SCAN": [0.153, 0.132], "PBEsol": [0.128, 0.102], "LDA": [0.129, 0.117], "HSE06": [0.144, 0.115]}}, {"band": 3, "cations_in_the_rows_that_reverse": {"Li": 4, "Nb": 4}, "barrier_upwards_and_downwards_eV": {"r²SCAN+rVV10": [0.137, 0.148], "r²SCAN": [0.133, 0.149], "PBEsol": [0.114, 0.128], "LDA": [0.118, 0.121], "HSE06": [0.125, 0.148]}}], "in_r²SCAN+rVV10": {"lattice_Å": {"a": 5.155, "c": 13.835}, "shift_between_the_domains_as_a_share_of_the_pure_host's": 0.976, "wall's_area_in_the_cell_Å2": 82.4, "pure_host's_wall_energy_mJ_per_m2": 174, "bonds_and_charges": {"about": "An ion's neighbours are the counter-ions within 1.27 times the mean of its three shortest bonds.", "in_a_single_domain": {"O": {"least_and_most_Bader_charge": [-1.27, -1.24]}, "Li": {"ions_by_number_of_neighbours": {"6": 40}, "shortest_mean_longest_bond_Å": [2.015, 2.146, 2.358], "least_and_most_Bader_charge": [0.91, 0.91]}, "Nb": {"ions_by_number_of_neighbours": {"6": 44}, "shortest_mean_longest_bond_Å": [1.866, 2.004, 2.162], "least_and_most_Bader_charge": [2.86, 2.88]}, "Na": {"ions_by_number_of_neighbours": {"6": 4}, "shortest_mean_longest_bond_Å": [2.16, 2.28, 2.409], "least_and_most_Bader_charge": [0.86, 0.87]}}, "within_2.9_Å_of_the_walls": {"O": {"least_and_most_Bader_charge": [-1.32, -1.22]}, "Li": {"ions_by_number_of_neighbours": {"6": 13}, "shortest_mean_longest_bond_Å": [1.991, 2.162, 2.487], "least_and_most_Bader_charge": [0.9, 0.91]}, "Nb": {"ions_by_number_of_neighbours": {"6": 16}, "shortest_mean_longest_bond_Å": [1.868, 1.992, 2.127], "least_and_most_Bader_charge": [2.89, 2.9]}, "Na": {"ions_by_number_of_neighbours": {"6": 3}, "shortest_mean_longest_bond_Å": [2.149, 2.315, 2.558], "least_and_most_Bader_charge": [0.87, 0.87]}}}}, "gap_on_the_k-mesh,_which_misses_Γ,_in_a_single_domain_and_with_the_walls_eV": {"r²SCAN+rVV10": [3.98, 3.52], "HSE06": [4.98, 4.52]}, "structure_in_r²SCAN+rVV10": {"about": "The atoms within 2.9 Å of the plane where the domains were joined, in Å.", "cell": [[9.223, 2.976, 0.0], [-9.223, 5.953, 0.0], [4.597, 1.484, 28.311]], "atoms": ["O -1.170 5.701 -2.868", "O 3.380 2.695 -2.879", "O -3.450 7.112 -2.490", "O 1.043 7.564 -2.262", "O 1.097 4.228 -2.322", "O 5.664 4.722 -2.362", "O -3.578 4.360 -1.949", "O 1.051 1.366 -1.988", "Li -6.531 5.912 -1.311", "Li 0.443 5.875 -1.371", "Nb -0.291 -0.098 -1.299", "Nb -2.557 5.827 -1.384", "Li -1.980 2.890 -1.345", "Na 5.204 2.878 -1.293", "Nb -4.950 2.889 -1.301", "Nb 2.011 2.855 -1.338", "O -1.265 7.352 -0.678", "O 3.315 4.375 -0.682", "O -1.391 4.595 -0.313", "O -5.940 4.254 -0.342", "O 3.207 1.638 -0.285", "O -1.366 1.225 -0.348", "O -8.239 5.694 0.261", "O -3.670 6.263 0.179", "O -3.644 2.563 0.184", "O 0.930 3.083 0.294", "O 0.848 5.931 0.639", "O 5.433 2.988 0.859", "Li -0.828 7.349 1.305", "Na -3.270 4.411 1.266", "Nb 4.478 1.441 1.311", "Nb 2.196 7.403 1.296", "Li 3.839 4.373 1.307", "Li 1.523 1.417 1.262", "Nb -0.096 4.408 1.247", "Nb 6.847 4.416 1.304", "O -6.055 5.916 1.961", "O -1.455 2.953 1.941", "O 3.200 6.085 2.221", "O -1.455 5.697 2.248", "O 7.767 3.051 2.284", "O 3.102 2.695 2.201", "O 0.847 7.549 2.851", "O 5.499 4.646 2.876"]}, "run_times": ["r²SCAN+rVV10 relaxation of the unit cell, with starts or steps proposed by the learned potential PET-MAD, and its Berry phases (10 atoms): 77 s on 8 vCPUs (AMD EPYC).", "r²SCAN+rVV10 relaxations and elastic bands of a clean wall in the DFT code, with starts or steps proposed by the learned potential PET-MAD (110 atoms): 1,343 s on 8 vCPUs (AMD EPYC).", "r²SCAN+rVV10 single points, with a search for lower electronic states, 2 runs (110 to 220 atoms): 279 to 1,746 s each on 16 vCPUs (AMD EPYC, Intel Xeon).", "r²SCAN+rVV10 relaxations of the alloy's two single domains, in the DFT code, with starts or steps proposed by the learned potential PET-MAD (220 atoms): 551 s on 16 vCPUs (Intel Xeon).", "r²SCAN+rVV10 relaxations of the alloy with the wall at one place, in the DFT code, with starts or steps proposed by the learned potential PET-MAD, 5 runs (220 atoms): 227 to 695 s each on 16 vCPUs (AMD EPYC, Intel Xeon).", "r²SCAN+rVV10 elastic bands of one step of the wall, in the DFT code, with starts or steps proposed by the learned potential PET-MAD, 3 runs (220 atoms): 2,481 to 8,473 s each on 16 vCPUs (Intel Xeon).", "r²SCAN relaxation of the unit cell, with starts or steps proposed by the learned potential PET-MAD, and its Berry phases (10 atoms): 94 s on 8 vCPUs (AMD EPYC).", "r²SCAN single points, with a search for lower electronic states (220 atoms): 1,441 s on 16 vCPUs (AMD EPYC).", "PBEsol relaxation of the unit cell, with starts or steps proposed by the learned potential PET-MAD, and its Berry phases (10 atoms): 50 s on 8 vCPUs (AMD EPYC).", "PBEsol single points, with a search for lower electronic states (220 atoms): 552 s on 16 vCPUs (Intel Xeon).", "LDA relaxation of the unit cell, with starts or steps proposed by the learned potential PET-MAD, and its Berry phases (10 atoms): 43 s on 8 vCPUs (AMD EPYC).", "LDA single points, with a search for lower electronic states (220 atoms): 401 s on 16 vCPUs (Intel Xeon).", "HSE06 relaxation of the unit cell, with starts or steps proposed by the learned potential PET-MAD (10 atoms): 138 s on 8 vCPUs (AMD EPYC).", "HSE06 single points, with a search for lower electronic states (220 atoms): 180 s on one H100."]}